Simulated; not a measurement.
{"property": "capture of carriers at a defect's level", "host": "4H-SiC", "formula": "SiC", "space_group": "P6_3mc", "defect": "Mg on a site of Si next to Sc on a site of Si", "symbol": "Mg_Si–Sc_Si", "level": "(-2/-3)", "lies_on": "the quasi-cubic site of Si and the quasi-cubic site of Si", "series": ["Capture at the levels of Mg_Si–Sc_Si in 4H-SiC", "Capture at the (-2/-3) level of Mg_Si in 4H-SiC, alone and with a neighbouring defect", "Capture at the (-2/-3) level of Sc_Si in 4H-SiC, alone and with a neighbouring defect"], "method": "Every value is calculated by DFT, and not measured, in our plane-wave PAW DFT code. Each is under its method's name: the screened hybrid HSE06; DD-r²SCAN, which is r²SCAN with a share of 1/ε∞ = 0.151 of unscreened exact exchange; the middle-range hybrid HISS; or plain r²SCAN, whose gap is too narrow. The cell has 160 sites, on r²SCAN's lattice, with a shifted 2×2×2 k-mesh and smooth cutoffs centred on 390 eV (HSE06, DD-r²SCAN, HISS and r²SCAN). Each charge's start came from a search of many sites, shapes and spins in r²SCAN and HSE06, on an earlier build. HSE06 relaxed those starts. To find two states that a downhill path joins, one charge's structure is then given the other charge and relaxed. Each method relaxed both states at those spins, and followed each along the line through the minima, with closed shells kept unpolarised. Lower electronic states were searched for at both minima's structures, and not at the other points. The points take a looser SCF tolerance than the default, which moved a test's energy by under 0.2 meV. Where the carrier leaves its orbital on the defect, the difference of the two curves is extended as a straight line. Levels have Kumagai and Oba's correction (Phys. Rev. B 89, 195205), and count from that method's own band edges. The ions beyond the cell are added, as a second vibration that a point charge displaces, to the relaxation energies, Huang–Rhys factors, light, barriers and cross-sections. Cross-sections follow Alkauskas, Yan and Van de Walle (Phys. Rev. B 90, 075202), on each method's anharmonic curves. All take HSE06's electron–phonon coupling with the bands within 26 meV of the edge, uncorrected for the cell's charge, and a point charge's Sommerfeld factor at HSE06's harmonic mean mass. That analysis is by our own code. There is no spin–orbit coupling, dispersion term, vibrational entropy or narrowing of the gap by vibrations.", "lab_check": {"result": "This kind missed most of the marks that were set before it was compared with measurements. Only its levels passed. The figures are HSE06's, mostly for Si, Ge and GaN, and no gate oxide or silicon nitride was checked.", "levels": "Passed in HSE06 and DD-r²SCAN, and missed in the other two. 55 of 57 were found, and missed by 0.13 eV on average (10% of the gap), and by up to 0.67. DD-r²SCAN's missed by 0.13, HISS's by 0.18 and r²SCAN's by 0.28. Differences within a host missed by 0.14 eV, which is 90% of their mean size, though those over 0.2 eV had the right sign in 93% of pairs. The only three in oxides (Ga₂O₃ and ZnO) were all about 0.4 eV too shallow (34 to 71% of their depth). HSE06's gaps of GaN and AlN are 8% too narrow, and the other hybrids' 5 to 16% too wide. Oxides' gaps may be further off.", "relaxation_energies": "Missed. 20 were too large by 0.17 eV on average (53% of the measured mean), as an offset and not a factor, and the other hybrids' were larger still. In GaN about 0.07 eV of that comes from how the measured ones are defined. Changes within a host were good to 28%, and those over 0.1 eV had the right sign in 96% of pairs. Ten phonon energies were 37% too low, largely as they leave out the ions beyond the cell.", "light": "Missed. All 16 energies were too low, by 0.45 eV on average (17%; DD-r²SCAN's missed by 12% and HISS's by 11%) and by up to 1.3 in ZnO, though changes over 0.2 eV within a host all had the right sign. Ten widths in GaN were within 11% on average, but their order was unreliable.", "cross_sections": "Missed badly. 30 of 44 got a value. The 16 that release under three times their relaxation energy were off by a median factor of 10, and by up to 10⁵. The other 14 were off by a median factor of about 6,000, and by up to 10¹⁰ or more, nearly all too low, as were all 7 at attractive centres.", "barriers": "Missed. The cross-sections' own had a value for only 11, which missed by 0.02 eV on average, or as much as their size. Of the 16 classical barriers on the curves, 8 were under 0.1 eV, and the rest were 0.12 to 2.3 eV. So a high barrier or a small cross-section here doesn't show that the real capture is slow."}, "known_error": "A random sample, of 69 levels of 25 defects, was repeated in HSE06 in a cell about twice as large, at one k-point. In gaps over 2 eV the levels moved by 0.3% of the gap on average, the relaxation energies by 1.5% of their mean and the barriers by 5% of theirs. In narrower gaps those were 1.3%, 7% and 27%, the last mostly in a few cases. Cross-sections typically moved under twofold, but at worst by over 10⁵ (in Ge). By the later, fuller set of those repeats, about one in nine distances between the minima, and one in seven Huang–Rhys factors, moved by 10% or more. Searching 26 crossings in all coordinates changed their barriers by about 20% of their mean, and lowered 5 by over 0.1 eV. In a small cell, VASP's HSE06 repeated 172 sums of the two relaxation energies to 0.3% of their mean in the wider gaps, and to 0.5% in the narrower. In one more it ended in another electronic state, and was 55% higher. A barrier that rests on an extended curve is rough. Searching 61 defects again, with three times the random moves, found a lower state at 7 of their 183 stable charges (4%).", "definitions": "Q is the mass-weighted distance along the straight line from the higher charge's minimum (x = 0) to the lower's (x = 1). A charge's relaxation energy is its energy at the other's structure above its own minimum. Its phonon energy is from the cell's curvature along Q about that minimum, and its Huang–Rhys factor counts the phonons in its relaxation. A barrier on the curves is the least classical energy at which the two states meet, with the carrier at its band's edge. Tunnelling or a crossing off the line can make a real activation energy far lower, and a repulsive centre's field adds to it. Marcus's is (released − λ)²/4λ, for the mean relaxation energy λ, where the two are within twofold. A capture is inverted if it releases more than the final charge's relaxation energy. Light's energies are vertical ones, between the level and that band's edge. They're given where they lie in the gap and both charges keep the carrier on the defect, and don't show that it glows. A width is at half height, for a Gaussian. It takes one vibration along the line for all those in the cell, and so is narrower than they would give wherever soft and stiff ones both take part. A cross-section is for direct capture by many phonons alone, into one final structure, and is the coefficient over √(3kT/m), with the density-of-states mass. It leaves out capture through excited or hydrogen-like states, other vibrations, Auger capture and light, so a real one can be far larger. The carrier is taken to be in its band, though many oxides trap holes by themselves. A host's atom between the sites, with an empty site beside it, has sometimes just swung aside by about 1 Å, with its bonds whole. A small v is a vacancy.", "band_gap_eV": {"HSE06": 3.14, "DD-r²SCAN": 3.5, "HISS": 3.68, "r²SCAN": 2.61}, "level_above_valence_band_eV": {"HSE06": 1.81, "DD-r²SCAN": 1.97, "HISS": 2.12, "r²SCAN": 1.5}, "distance_between_the_minima_u½Å": {"HSE06": 1.14, "DD-r²SCAN": 1.12, "HISS": 1.09, "r²SCAN": 1.07}, "longest_move_of_an_atom_Å": {"HSE06": 0.14, "DD-r²SCAN": 0.13, "HISS": 0.12, "r²SCAN": 0.14}, "part_of_each_relaxation_energy_from_ions_beyond_the_cell_eV": 0.09, "states": [{"charge": -2, "net_spin_μB": 1, "structure_in_HSE06": "One Sc lies on a 4-fold site of Si, with 4 C at 2.09 to 2.14 Å. One Mg lies on a 4-fold site of Si, with 4 C at 2.06 to 2.08 Å. Those two atoms are 3.06 Å apart.", "relaxation_energy_eV": {"HSE06": 0.37, "DD-r²SCAN": 0.39, "HISS": 0.46, "r²SCAN": 0.29}, "phonon_energy_meV": {"HSE06": 44, "DD-r²SCAN": 46, "HISS": 51, "r²SCAN": 41}, "Huang_Rhys_factor": {"HSE06": 7.2, "DD-r²SCAN": 7.4, "HISS": 8.0, "r²SCAN": 5.8}}, {"charge": -3, "net_spin_μB": 0, "structure_in_HSE06": "One Sc lies on a 4-fold site of Si, with 4 C at 2.02 to 2.15 Å. One Mg lies on a 4-fold site of Si, with 4 C at 2.05 to 2.10 Å. Those two atoms are 3.09 Å apart.", "relaxation_energy_eV": {"HSE06": 0.42, "DD-r²SCAN": 0.43, "HISS": 0.48, "r²SCAN": 0.35}, "phonon_energy_meV": {"HSE06": 46, "DD-r²SCAN": 48, "HISS": 53, "r²SCAN": 44}, "Huang_Rhys_factor": {"HSE06": 7.8, "DD-r²SCAN": 7.9, "HISS": 8.2, "r²SCAN": 6.8}}], "electron_capture": {"reaction": "Mg_Si–Sc_Si(-2) + e⁻ → Mg_Si–Sc_Si(-3)", "centre": "repulsive", "energy_released_eV": {"HSE06": 1.33, "DD-r²SCAN": 1.53, "HISS": 1.56, "r²SCAN": 1.11}, "Marcus's_barrier_eV": {"HSE06": 0.56, "DD-r²SCAN": 0.75, "HISS": 0.63, "r²SCAN": 0.48}, "emitted_light_eV": {"HSE06": 0.92, "DD-r²SCAN": 1.1, "HISS": 1.08, "r²SCAN": 0.76}, "its_width_at_0_K_eV": {"HSE06": 0.38, "DD-r²SCAN": 0.39, "HISS": 0.42, "r²SCAN": 0.36}, "absorbed_light_that_frees_the_carrier_eV": {"HSE06": 1.71, "DD-r²SCAN": 1.92, "HISS": 2.02, "r²SCAN": 1.4}, "doubts_on_the_cross_section": "In HSE06 the capture releases over three times its relaxation energy, where one vibration gives far too little, and other routes usually take over.", "direct_multiphonon_cross_section_at_300_K_cm²": {"HSE06": 4.5e-23, "DD-r²SCAN": 3.6e-24, "HISS": 8.1e-24, "r²SCAN": 2.9e-22}, "its_range_among_the_hybrids_in_decades": 1.1, "in_HSE06": {"coupling_eV_per_u½Å": 0.012, "coupling_taken_at": "Mg_Si–Sc_Si(-3)", "Sommerfeld_factor_at_300_K": 0.00034, "coefficient_at_300_K_cm³_per_s": 8.9e-16, "cross_section_cm²": {"150 K": 1.7e-24, "450 K": 3.8e-22}, "its_activation_energy_near_300_K_eV": 0.13}}, "hole_capture": {"reaction": "Mg_Si–Sc_Si(-3) + h⁺ → Mg_Si–Sc_Si(-2)", "centre": "attractive", "energy_released_eV": {"HSE06": 1.81, "DD-r²SCAN": 1.97, "HISS": 2.12, "r²SCAN": 1.5}, "barrier_rests_on_an_extended_curve_in": "HSE06, DD-r²SCAN and HISS", "barrier_on_the_curves_eV": {"r²SCAN": "not found, as too few points count"}, "Marcus's_barrier_eV": {"HSE06": 1.26, "DD-r²SCAN": 1.46, "HISS": 1.44, "r²SCAN": 1.06}, "emitted_light_eV": {"HSE06": 1.43, "DD-r²SCAN": 1.58, "HISS": 1.66, "r²SCAN": 1.2}, "its_width_at_0_K_eV": {"HSE06": 0.34, "DD-r²SCAN": 0.35, "HISS": 0.4, "r²SCAN": 0.3}, "absorbed_light_that_frees_the_carrier_eV": {"HSE06": 2.22, "DD-r²SCAN": 2.41, "HISS": 2.6, "r²SCAN": 1.85}, "doubts_on_the_cross_section": "In HSE06 the capture releases over three times its relaxation energy, where one vibration gives far too little, and other routes usually take over. An attractive centre often captures much faster through its hydrogen-like states.", "direct_multiphonon_cross_section_at_300_K_cm²": {"HSE06": 3.9e-21, "DD-r²SCAN": 3.3e-22, "HISS": 6.7e-22}, "its_range_among_the_hybrids_in_decades": 1.1, "in_HSE06": {"coupling_eV_per_u½Å": 0.05, "coupling_taken_at": "Mg_Si–Sc_Si(-2)", "Sommerfeld_factor_at_300_K": 40.0, "coefficient_at_300_K_cm³_per_s": 3.6e-14, "cross_section_cm²": {"150 K": 2.8e-21, "450 K": 1.1e-20}, "its_activation_energy_near_300_K_eV": 0.04}}, "agreement_between_methods": {"the_level_lies": {"in the gap's upper half": "HSE06, DD-r²SCAN, HISS and r²SCAN"}, "the_lower_barrier_on_the_curves_is": {"the electron's": "HSE06, DD-r²SCAN and HISS"}, "the_electron's_capture_is": {"inverted": "HSE06, DD-r²SCAN, HISS and r²SCAN"}, "the_hole's_capture_is": {"inverted": "HSE06, DD-r²SCAN, HISS and r²SCAN"}, "range_of_λ_among_the_hybrids_as_percent_of_its_mean": 18}, "atoms_in_HSE06": {"orbital_that_takes_the_carrier": "By Löwdin's projections at x = 0.5 and one k-point, which can make like atoms differ, it has 46% on C3 (mostly p), 14% on C4 (mostly p) and 10% on Sc1 (mostly d), and 4% on the half of the atoms that is furthest from the defect.", "bonds_and_near_distances_that_change_most_Å_from_-2_to_-3": ["C3–Sc1 2.086 → 2.020", "Si1–C3 1.810 → 1.763", "C3–Si2 1.804 → 1.758", "C2–Mg1 2.066 → 2.100", "C1–Mg1 2.058 → 2.089", "C8–Sc1 3.049 → 3.080"], "columns": "atom | place at x = 0, in Å from the defect's middle | move to x = 1, in Å | moments at x = 0 and 1, in μB | Bader charges likewise", "nearest_atoms": ["Sc1 | 0.80 1.30 -0.05 | 0.04 0.07 0.01 | 0.11 0.00 | 1.78 1.77", "Mg1 | -0.80 -1.30 0.05 | 0.08 0.00 -0.05 | 0.03 0.00 | 1.62 1.63", "C1 | -2.42 -0.28 -0.69 | 0.01 -0.01 0.00 | 0.00 0.00 | -2.90 -2.90", "C2 | -0.69 -1.28 2.12 | 0.00 -0.01 -0.02 | 0.00 0.00 | -2.90 -2.90", "C3 | 0.99 -0.64 -0.78 | 0.03 0.14 0.03 | 0.44 0.00 | -2.32 -2.72", "C4 | -0.68 -3.25 -0.68 | -0.02 -0.02 0.01 | 0.10 0.00 | -2.81 -2.90", "C5 | -0.90 2.37 -0.68 | -0.02 0.00 -0.02 | 0.01 0.00 | -2.77 -2.80", "C6 | 2.55 2.35 -0.66 | 0.04 0.03 -0.02 | 0.00 0.00 | -2.77 -2.79", "C7 | 0.84 1.37 2.08 | 0.00 0.00 0.03 | 0.00 0.00 | -2.77 -2.80", "C8 | 0.85 1.38 -3.10 | -0.01 0.01 -0.02 | 0.03 0.00 | -2.83 -2.86", "Si1 | 0.88 -0.45 -2.58 | 0.00 0.03 0.07 | 0.04 0.00 | 2.87 2.87", "Si2 | 2.45 -1.33 0.02 | -0.05 0.03 -0.03 | 0.04 0.00 | 2.87 2.88"]}, "curves_in_HSE06": {"columns": "x | Q in u½Å | the cell's energy in eV above its own minimum, of Mg_Si–Sc_Si(-2) | of Mg_Si–Sc_Si(-3). Brackets mark a point that the curve leaves out, as one charge's electrons are changing their state there or before it, and a dash one that wasn't obtained.", "points": ["-2.92 | -3.32 | 2.589 | 4.611", "-2.13 | -2.43 | 1.396 | 3.038", "-1.40 | -1.59 | 0.602 | 1.824", "-0.69 | -0.78 | 0.144 | 0.918", "0.00 | 0.00 | 0.000 | 0.327", "0.25 | 0.28 | 0.018 | 0.185", "0.50 | 0.57 | 0.073 | 0.082", "0.75 | 0.85 | 0.162 | 0.021", "1.00 | 1.14 | 0.283 | 0.000", "1.65 | 1.88 | (0.695) | 0.142", "2.34 | 2.66 | (1.205) | 0.602", "3.03 | 3.45 | – | 1.402", "3.76 | 4.28 | – | 2.603"]}, "host_crystal": {"primitive_cell_Å": ["3.0779 0.0000 0.0000", "-1.5390 2.6655 0.0000", "0.0000 0.0000 10.0772"], "supercell_matrix": [[0, 4, 0], [2, -1, -1], [-5, -2, 0]], "nearest_image_Å": 12.3, "means_over_directions_in_r²SCAN": {"optical_permittivity": 6.64, "static_permittivity": 10.0, "mean_longitudinal_optical_phonon_meV": 121}, "masses_of_one_band_and_valley_in_HSE06": {"electron": {"density_of_states": 0.35, "harmonic_mean": 0.34}, "hole": {"density_of_states": 1.6, "harmonic_mean": 0.68}}}, "notes_on_the_results": {"notes_with_values_in_HSE06_unless_they_name_another_method": ["In the search for starts this pair at -2 and -3 lay above its separated parts at every Fermi level, so there it isn't bound, and would last only while they can't move."]}, "run_times": ["HSE06 relaxation and search for lower electronic states in our DFT code, 3 runs (160 atoms): 26 to 35 s each on one H100.", "HSE06 in our DFT code: both charges' relaxations, the points of both curves, and the searches for lower electronic states (160 atoms): 173 s on one H100.", "HSE06 relaxation of the perfect supercell, and band edges in the primitive cell, in our DFT code (160 atoms): 12 s on one H200.", "HSE06 electron–phonon couplings with the band edges in our DFT code (160 atoms): 98 s on one H100.", "DD-r²SCAN in our DFT code: both charges' relaxations, the points of both curves, and the searches for lower electronic states (160 atoms): 245 s on one H100.", "DD-r²SCAN relaxation of the perfect supercell, and band edges in the primitive cell, in our DFT code (160 atoms): 15 s on one H100.", "HISS in our DFT code: both charges' relaxations, the points of both curves, and the searches for lower electronic states (160 atoms): 242 s on one H100.", "HISS relaxation of the perfect supercell, and band edges in the primitive cell, in our DFT code (160 atoms): 33 s on one H200.", "r²SCAN in our DFT code: both charges' relaxations, the points of both curves, and the searches for lower electronic states (160 atoms): 851 s on 32 vCPUs (AMD EPYC 9755).", "r²SCAN relaxation of the perfect supercell, and band edges in the primitive cell, in our DFT code (160 atoms): 17 s on 32 vCPUs (AMD EPYC)."]}